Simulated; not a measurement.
{"formula": "CeCoC2", "space_group": "Cc", "property": "orbital make-up of the electronic states", "method": {"name": "r²SCAN, with Löwdin's projections of the states", "program": "our DFT code", "known_error": "In our tests on 61 crystals, our DFT code and VASP agreed within 0.05 eV on a centre and 1 point on a share nine times in ten, but another choice of orbitals often changes a share by 10 to 60% of itself, and typically moves a centre by 0.1 eV, or by 0.3 for an early metal's d and 0.7 for a metal's p."}, "notes": ["Our DFT code projects the states on free atoms' orbitals, made orthogonal by Löwdin's method, and our own script averages over energy, so counts and shares are approximate.", "A shell's centre is the mean energy of the middle 80% of its filled states, over all its element's atoms, and its marks are the means around their 10% and 90% points. Its count includes its share of the bonds, so a formally empty shell has one too.", "Energies are from the Fermi level, and states are counted down to −12 eV, or −17 for Ce 5d and C 2p. A shell may have gaps between its marks, so its centre is a mean and needn't be a level. Weight in a distant band can pull a mark far out, and the centre too.", "Densities of states are of both spins, and are converged to about 5%, except beside narrow peaks and in dips. Those at the Fermi level are averaged over about 0.1 eV, so beside a steep edge they take in its tail.", "The rest of the states lies in shells that aren't named, such as most elements' outer s, or in no orbital, as between the atoms. Most metals' empty p shells aren't projected on, so their neighbours' counts and shares take in part of that weight.", "The d shell of Ce is wide enough to take in part of the neighbours' states, so its weight in the filled states and at the Fermi level can be too high.", "These states are calculated without spin–orbit coupling, which would split Ce 4f.", "The remaining notes are on the crystal's structure and ground state.", "r²SCAN leaves the 4f electron of trivalent Ce at the Fermi level, which can make an insulator a metal. A partly filled 4f shell has several states in r²SCAN, and a calculation can end in one that is up to 0.1 eV per atom above the lowest.", "r²SCAN can give a metal moments that are too large, or that the real one lacks, and can choose the wrong order."], "caution": "The crystal's structure or ground state is in some doubt; see the notes after the results.", "structure": {"cell": {"a": 5.321, "b": 5.326, "c": 7.349, "beta": 101.09}, "sites": [["Ce", "4a", 0, 0.067, 0], ["Co", "4a", 0.0552, 0.4302, 0.6947], ["C", "4a", 0.327, 0.1817, 0.7732], ["C", "4a", 0.4811, 0.0758, 0.9266]], "relaxed_in": "r²SCAN", "starting_structure": "a calculated one from the Materials Project"}, "values": {"filled_shells": {"Ce 5d": {"electrons_per_atom": 2.1, "centre_eV": -3.8, "lower_mark_eV": -9.6, "upper_mark_eV": -0.9}, "Ce 4f": {"electrons_per_atom": 1.1, "centre_eV": -0.64, "lower_mark_eV": -3.1, "upper_mark_eV": 0.0}, "Co 3d": {"electrons_per_atom": 7.8, "centre_eV": -1.99, "lower_mark_eV": -4.7, "upper_mark_eV": -0.9}, "C 2p": {"electrons_per_atom": 3.1, "centre_eV": -5.1, "lower_mark_eV": -9.7, "upper_mark_eV": -1.8}}, "states_at_the_fermi_level_per_eV_per_atom": 0.65, "mean_states_per_eV_per_atom_in_ranges_from_the_fermi_level": {"−1.5 to 0 eV": 0.78, "−0.3 to 0 eV": 0.83, "0 to 0.3 eV": 0.55, "0 to 1.5 eV": 1.95}, "shares_at_the_fermi_level_percent": {"Ce 4f": 66, "Co 3d": 14, "Ce 5d": 11, "C 2p": 6, "the rest": 2}, "states_at_the_fermi_level_per_eV_per_atom_of_its_element": {"Ce 5d": 0.29, "Ce 4f": 1.73, "Co 3d": 0.37, "C 2p": 0.077}}, "ground_state": {"method": "r²SCAN", "program": "our DFT code", "energy_above_hull_meV_per_atom": 0, "magnetic_order": "antiferromagnetic", "kind_of_order_is_decided_in_this_method": false}, "notes_on_the_results": {"notes": ["Within 1.5 eV of the Fermi level the density of states, per eV and atom and averaged over about 0.1 eV, is highest (3.37) at +1.30 eV. Within 1.5 eV of the Fermi level it is lowest (0.16) at −0.35 eV.", "The remaining notes are on the crystal's structure and ground state.", "The magnetic order is undecided, since the lowest states are too close to rank with confidence."]}, "run_times": {"this_property": ["Our DFT code, r²SCAN single point with density of states (16 atoms, 250 k-points, 1,458-point k-mesh for the density of states, spin-polarised): 6.8 min on 32 vCPUs (AMD EPYC)."]}}